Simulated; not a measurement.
{"formula": "Y2VGa6", "space_group": "P-3m1", "property": "plasma frequency and Fermi velocity", "method": {"name": "r²SCAN", "program": "The DFT code and BoltzTraP2 26.3.1", "known_error": "In our tests on 28 metals, its plasma frequencies missed the measured ones by 13% in the median and were mostly too high, most of all in the magnets Fe and FeSn, at 1.7 and 2.6 times the measured."}, "notes": ["BoltzTraP2 interpolated the bands from 1277 irreducible k-points. The sums over the Fermi surface are at 300 K, without spin–orbit coupling, averaged over magnetic domains. The plasma frequency is Drude's, unscreened. All electrons are taken to have one mean free path λ, which isn't calculated. Correlations that make electrons heavier are left out.", "These are the figures of the magnetic order that is given, and can change much with that order.", "The remaining notes are on the crystal's structure and ground state.", "r²SCAN can give a metal moments that are too large, or that the real one lacks, and can choose the wrong order."], "caution": "The crystal's structure or ground state is in some doubt; see the notes after the results.", "structure": {"cell": {"a": 5.86, "c": 5.641}, "sites": [["Y", "2d", "1/3", "2/3", 0.1552], ["V", "1a", 0, 0, 0], ["Ga", "6i", 0.1803, 0.8197, 0.6712]], "relaxed_in": "r²SCAN", "starting_structure": "a calculated one from the Alexandria database"}, "values": {"plasma_frequency_eV": 2.43, "rms_fermi_velocity_1e5_m_per_s": 3.5, "resistivity_times_mean_free_path_1e-16_ohm_m2": 31.9, "lowest_plasma_frequency_eV": 2.37, "highest_plasma_frequency_eV": 2.47, "resistivity_times_mean_free_path_along_best_axis_1e-16_ohm_m2": 30.3, "resistivity_times_mean_free_path_along_worst_axis_1e-16_ohm_m2": 32.7}, "ground_state": {"method": "r²SCAN", "program": "dft", "energy_above_hull_meV_per_atom": 99, "magnetic_order": "antiferromagnetic"}, "notes_on_the_results": {"notes": ["The plasma frequency is 2.47 eV in the ab plane and 2.37 along c, with a root mean square of 2.43. On their own k-mesh, these sums have 0.35 states per eV and atom at the Fermi level.", "The resistivity times λ is 32.7 × 10⁻¹⁶ Ω m² in the ab plane and 30.3 along c, with a harmonic mean of 31.9.", "The remaining notes are on the crystal's structure and ground state.", "A non-collinear magnetic order, of which none was calculated, is likely to be lower.", "In its magnetic order, a distortion strains the crystal by up to 0.3% and shifts atoms by up to 0.01 Å, which is averaged out in the structure that is given."]}, "run_times": {"this_property": ["r²SCAN single point with band energies, 8 runs (18 atoms, 288 k-points, spin-polarised): from 43 s (bands at 69 k-points) to 1.9 min (bands at 639 k-points) on 16 vCPUs (AMD EPYC), summing to 11 min.", "BoltzTraP2, band interpolation and Boltzmann transport, 4 runs (18 atoms, 12 bands): from 3 s (69 irreducible k-points) to 9 s (1,277 irreducible k-points) on 4 vCPUs (AMD EPYC), summing to 20 s.", "Together these used 3.0 vCPU-hours."]}}